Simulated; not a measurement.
{"material": "amorphous La₁O₁.₂₉N₀.₁₄ on InP", "family": "amorphous insulators on silicon, germanium and other cubic channels", "design": {"channel": "InP", "host": "La", "guest": null, "share": 0.3, "nitrogen": 0.1}, "what": "one periodic stack of amorphous La₁O₁.₂₉N₀.₁₄ and InP(001), with two interfaces", "formula": "In48La52N8O78P40", "method": "A stack is periodic, with two abrupt interfaces on InP(001), and has no native oxide, interlayer, hydrogen or fixed charge. Both of the channel's faces end in In. The insulator has just enough extra anions to take the electrons of the faces' cut bonds. The insulator was melted and quenched between the faces by the learned potential PET-MAD, with every mass set to 25 u, under restraints that keep the channel whole, its back bonds free of anions, the anions apart and the film unpolarised. Then r²SCAN relaxed it for up to about eight steps at one k-point, with the channel's inner planes held, and lined up the two sides by the potentials at their atoms. The insulator's edges are medians over 6 cells of the glass alone, which PET-MAD quenched and r²SCAN relaxed. They are from PBE0 with 1/ε∞ of exact exchange, in one snapshot of PET-MAD's zero-point and 300 K vibrations. The channel's edges are HSE06's at r²SCAN's lattice, with the valence edge raised as spin–orbit coupling raises r²SCAN's. The code is our DFT code, but for the channel's lattice and spin–orbit shift and the glass's ε∞, which are VASP's.", "check_against_measurements": {"summary": "This method failed its check, against internal photoemission from one group on 12 channels and photoemission from seven groups on silicon. Between channels, a change in the insulator's conduction edge over the channel's valence edge was 0.68 eV off (root mean square), where 0.5 was allowed and predicting no change gives 0.70. A change of insulator was 0.69 eV off for electrons, against 0.64, and 0.87 for holes, against 0.92. Without silica, both were about twice as far off as predicting no change. Against internal photoemission, the conduction edges of insulators other than silica lay 0.5 eV too low on silicon, on average, and 0.5 eV too high on germanium. Barriers for holes were 0.7 eV too high on average, and Al₂O₃'s and HfO₂'s on silicon 0.9 to 2.3 eV too high. Nine of the alloy channels weren't compared, SiGe among them. The channel's gap, which the barrier for electrons subtracts, is unchecked, as are the density, the permittivity and the bonds.", "properties": {}}, "caveats": ["The potential feels no long-range field, and it sets where the ions near the interface end up, and so the interface's dipole. Melting eight pairs again in r²SCAN moved their mean barriers by up to 0.7 eV, and the standard errors leave that out.", "A stack has a gap if r²SCAN gives it over 0.3 eV at its one k-point. The others are averaged in, and the mean is unsound if they are the majority.", "By our own rule, a cell is partly crystallised if its cations' strongest Bragg peak is over half a perfect crystal's. Glassy ones have 0.15 to 0.4 of it, and some lie between.", "The hybrid's gaps of these glasses can miss those of real films by about 2 eV either way. Silica's is 9.9 eV against a measured 8.9 (Afanas'ev and Stesmans, 2000)."], "this_stack": {"electron_barrier_ev": 2.564, "hole_barrier_ev": 0.024, "r2scan_gap_at_one_k_point_ev": 1.175}, "mean_of_all_stacks": {"electron_barrier_ev": 2.099, "hole_barrier_ev": 0.49, "percent_with_a_gap": 80.0}, "partly_crystallised": false, "strongest_bragg_peak_of_the_cations": 0.419, "mean_atom_of_the_channel_faces": {"bonds_to_insulator_anions": 2.0, "bonds_to_insulator_cations": 0.0, "bonds_along_the_face": 0.0, "share_with_under_four_bonds": 0.062}, "largest_force_left_ev_angstrom": 0.037, "quench_ps": 13.8, "structure_from_learned_potential": {"lattice_angstrom": [[11.81, 0.0, 0.0], [0.0, 11.81, 0.0], [0.0, 0.0, 35.387]], "sites_fractional": [["In", 0.0174, 0.994, 0.4172], ["In", 0.2453, 0.2479, 0.4244], ["In", 0.9861, 0.4772, 0.4157], ["In", 0.2829, 0.7773, 0.4213], ["In", 0.4822, 0.9752, 0.4087], ["In", 0.7621, 0.2611, 0.4156], ["In", 0.4696, 0.4804, 0.4173], ["In", 0.7922, 0.7647, 0.4213], ["P", 0.1306, 0.3704, 0.3769], ["P", 0.3732, 0.1292, 0.3771], ["P", 0.1383, 0.87, 0.3758], ["P", 0.3712, 0.6268, 0.3763], ["P", 0.6246, 0.3813, 0.3778], ["P", 0.8821, 0.1231, 0.3778], ["P", 0.6399, 0.8683, 0.378], ["P", 0.8813, 0.6236, 0.3757], ["In", 0.0017, 0.2502, 0.3338], ["In", 0.2518, 0.0023, 0.3333], ["In", 0.0046, 0.7509, 0.3339], ["In", 0.2484, 0.5007, 0.3333], ["In", 0.5016, 0.252, 0.3344], ["In", 0.7535, 0.0022, 0.3341], ["In", 0.5027, 0.7486, 0.334], ["In", 0.7505, 0.5034, 0.3339], ["P", 0.125, 0.125, 0.292], ["P", 0.375, 0.375, 0.292], ["P", 0.125, 0.625, 0.292], ["P", 0.375, 0.875, 0.292], ["P", 0.625, 0.125, 0.292], ["P", 0.875, 0.375, 0.292], ["P", 0.625, 0.625, 0.292], ["P", 0.875, 0.875, 0.292], ["In", 0.0, 0.0, 0.2503], ["In", 0.25, 0.25, 0.2503], ["In", 0.0, 0.5, 0.2503], ["In", 0.25, 0.75, 0.2503], ["In", 0.5, 0.0, 0.2503], ["In", 0.75, 0.25, 0.2503], ["In", 0.5, 0.5, 0.2503], ["In", 0.75, 0.75, 0.2503], ["P", 0.125, 0.375, 0.2086], ["P", 0.375, 0.125, 0.2086], ["P", 0.125, 0.875, 0.2086], ["P", 0.375, 0.625, 0.2086], ["P", 0.625, 0.375, 0.2086], ["P", 0.875, 0.125, 0.2086], ["P", 0.625, 0.875, 0.2086], ["P", 0.875, 0.625, 0.2086], ["In", 0.0, 0.25, 0.1669], ["In", 0.25, 0.0, 0.1669], ["In", 0.0, 0.75, 0.1669], ["In", 0.25, 0.5, 0.1669], ["In", 0.5, 0.25, 0.1669], ["In", 0.75, 0.0, 0.1669], ["In", 0.5, 0.75, 0.1669], ["In", 0.75, 0.5, 0.1669], ["P", 0.125, 0.125, 0.1252], ["P", 0.375, 0.375, 0.1252], ["P", 0.125, 0.625, 0.1252], ["P", 0.375, 0.875, 0.1252], ["P", 0.625, 0.125, 0.1252], ["P", 0.875, 0.375, 0.1252], ["P", 0.625, 0.625, 0.1252], ["P", 0.875, 0.875, 0.1252], ["In", 0.0053, 0.9967, 0.0825], ["In", 0.2502, 0.2514, 0.0866], ["In", 0.9911, 0.5048, 0.0834], ["In", 0.248, 0.7555, 0.0838], ["In", 0.5063, 0.9975, 0.0828], ["In", 0.7518, 0.2486, 0.0813], ["In", 0.5013, 0.4997, 0.0845], ["In", 0.7496, 0.7471, 0.082], ["P", 0.1225, 0.3743, 0.0463], ["P", 0.3888, 0.1444, 0.0458], ["P", 0.1386, 0.8825, 0.0375], ["P", 0.3709, 0.6238, 0.0443], ["P", 0.6253, 0.3843, 0.0383], ["P", 0.8826, 0.1196, 0.0368], ["P", 0.6197, 0.8655, 0.0369], ["P", 0.8749, 0.6266, 0.0365], ["In", 0.0509, 0.2225, 0.0031], ["In", 0.2719, 0.0258, 0.0033], ["In", 0.0245, 0.7409, 0.9964], ["In", 0.225, 0.516, 0.006], ["In", 0.458, 0.304, 0.0018], ["In", 0.7878, 0.9508, 0.0012], ["In", 0.4886, 0.7282, 0.9967], ["In", 0.7251, 0.5246, 0.9937], ["La", 0.1032, 0.1331, 0.8541], ["O", 0.3393, 0.4124, 0.9732], ["O", 0.1907, 0.7108, 0.6148], ["La", 0.8148, 0.225, 0.9433], ["O", 0.1848, 0.327, 0.4742], ["N", 0.622, 0.8601, 0.6194], ["O", 0.2819, 0.202, 0.6931], ["La", 0.233, 0.5159, 0.4833], ["O", 0.4459, 0.1269, 0.5172], ["La", 0.928, 0.653, 0.7414], ["O", 0.5724, 0.1857, 0.6881], ["La", 0.4477, 0.3386, 0.8144], ["La", 0.8252, 0.4848, 0.5007], ["O", 0.9125, 0.1382, 0.889], ["O", 0.1203, 0.6362, 0.713], ["O", 0.6001, 0.5223, 0.6779], ["La", 0.5963, 0.423, 0.5891], ["O", 0.7201, 0.6696, 0.4651], ["O", 0.2964, 0.0951, 0.8834], ["La", 0.9006, 0.9421, 0.907], ["O", 0.82, 0.7093, 0.6869], ["La", 0.5377, 0.7313, 0.4799], ["La", 0.7848, 0.0148, 0.484], ["O", 0.644, 0.3995, 0.5255], ["O", 0.9666, 0.5227, 0.7936], ["O", 0.7928, 0.0372, 0.787], ["La", 0.5334, 0.276, 0.4898], ["O", 0.7443, 0.6024, 0.7725], ["La", 0.2036, 0.1852, 0.753], ["La", 0.3442, 0.8688, 0.7445], ["O", 0.9438, 0.8149, 0.7803], ["O", 0.9857, 0.3026, 0.9562], ["La", 0.7542, 0.1579, 0.8431], ["N", 0.1701, 0.9995, 0.6208], ["O", 0.4016, 0.3336, 0.442], ["O", 0.0243, 0.5507, 0.4675], ["La", 0.528, 0.9892, 0.6642], ["La", 0.9466, 0.3416, 0.7604], ["La", 0.7704, 0.2159, 0.6734], ["La", 0.1793, 0.842, 0.664], ["La", 0.2859, 0.5877, 0.9184], ["O", 0.163, 0.1151, 0.5375], ["O", 0.6768, 0.6038, 0.6016], ["O", 0.2088, 0.7127, 0.4696], ["O", 0.9031, 0.8177, 0.5966], ["La", 0.7313, 0.7578, 0.5659], ["O", 0.0864, 0.0222, 0.8042], ["La", 0.0939, 0.8249, 0.8327], ["La", 0.0925, 0.4695, 0.6797], ["O", 0.6698, 0.2199, 0.8994], ["La", 0.0971, 0.1285, 0.6653], ["N", 0.1246, 0.6166, 0.9676], ["N", 0.9053, 0.8829, 0.4486], ["O", 0.4587, 0.3946, 0.7451], ["O", 0.6797, 0.1794, 0.4605], ["O", 0.9419, 0.5014, 0.8742], ["La", 0.791, 0.5471, 0.8344], ["La", 0.5773, 0.4033, 0.9033], ["La", 0.2931, 0.0212, 0.4952], ["O", 0.3056, 0.4914, 0.8069], ["O", 0.9398, 0.3595, 0.5313], ["O", 0.9047, 0.4678, 0.7079], ["O", 0.0984, 0.9447, 0.8861], ["La", 0.0388, 0.2199, 0.4981], ["N", 0.4031, 0.8833, 0.4506], ["La", 0.978, 0.9861, 0.7484], ["O", 0.7307, 0.9804, 0.8672], ["La", 0.5213, 0.6835, 0.644], ["O", 0.4108, 0.3457, 0.8791], ["O", 0.4189, 0.5947, 0.5993], ["O", 0.1899, 0.985, 0.7258], ["La", 0.9454, 0.3167, 0.5959], ["O", 0.4396, 0.5635, 0.4686], ["La", 0.7691, 0.8506, 0.8181], ["O", 0.3958, 0.835, 0.6772], ["O", 0.1497, 0.2802, 0.6174], ["La", 0.3044, 0.7408, 0.5608], ["La", 0.6386, 0.112, 0.7507], ["La", 0.0167, 0.7428, 0.486], ["O", 0.889, 0.6499, 0.532], ["O", 0.6843, 0.7037, 0.855], ["O", 0.001, 0.9206, 0.6839], ["O", 0.336, 0.9353, 0.55], ["O", 0.6162, 0.6383, 0.9664], ["O", 0.1377, 0.0994, 0.4474], ["La", 0.2728, 0.4655, 0.6049], ["La", 0.418, 0.0314, 0.8272], ["O", 0.8736, 0.3672, 0.4447], ["La", 0.5757, 0.7405, 0.9063], ["O", 0.4885, 0.986, 0.7611], ["O", 0.2086, 0.5618, 0.5457], ["O", 0.0015, 0.1749, 0.7263], ["O", 0.7437, 0.2958, 0.7417], ["La", 0.1133, 0.4749, 0.8376], ["O", 0.1395, 0.3781, 0.7393], ["O", 0.4749, 0.9145, 0.8851], ["O", 0.7662, 0.4267, 0.9458], ["O", 0.9115, 0.8173, 0.8588], ["O", 0.7254, 0.016, 0.6934], ["O", 0.4877, 0.2427, 0.9479], ["O", 0.924, 0.0683, 0.5222], ["O", 0.7329, 0.0354, 0.9525], ["O", 0.3095, 0.8652, 0.8134], ["O", 0.5042, 0.7604, 0.541], ["La", 0.2927, 0.5258, 0.7406], ["O", 0.177, 0.1434, 0.9726], ["O", 0.4152, 0.334, 0.6067], ["O", 0.2971, 0.4736, 0.6714], ["O", 0.3182, 0.1886, 0.8053], ["O", 0.1672, 0.422, 0.9035], ["O", 0.1034, 0.8138, 0.5399], ["O", 0.3988, 0.7507, 0.946], ["O", 0.0535, 0.2851, 0.8158], ["La", 0.379, 0.6719, 0.8271], ["La", 0.2899, 0.9116, 0.912], ["La", 0.5278, 0.9611, 0.562], ["La", 0.2899, 0.141, 0.5906], ["La", 0.4268, 0.3134, 0.6779], ["La", 0.0265, 0.6515, 0.5819], ["O", 0.9211, 0.1505, 0.6353], ["N", 0.987, 0.4992, 0.6224], ["La", 0.8024, 0.5374, 0.6517], ["La", 0.8244, 0.8796, 0.6575], ["O", 0.3855, 0.0025, 0.9587], ["O", 0.4686, 0.5969, 0.886], ["La", 0.9894, 0.4835, 0.9338], ["La", 0.2896, 0.2647, 0.9237], ["O", 0.9071, 0.8546, 0.9704], ["O", 0.6427, 0.4103, 0.8411], ["O", 0.6829, 0.9065, 0.5212], ["O", 0.5705, 0.1628, 0.8141], ["N", 0.7538, 0.3512, 0.6238], ["La", 0.0348, 0.9713, 0.571], ["N", 0.2116, 0.6673, 0.8629], ["La", 0.5538, 0.0661, 0.9254], ["O", 0.3858, 0.6822, 0.7605], ["O", 0.4618, 0.0706, 0.6121], ["La", 0.644, 0.4714, 0.7383]]}, "structure_after_r2scan": {"lattice_angstrom": [[11.81, 0.0, 0.0], [0.0, 11.81, 0.0], [0.0, 0.0, 35.387]], "sites_fractional": [["In", 0.0068, 0.9874, 0.4163], ["In", 0.2339, 0.2454, 0.424], ["In", 0.9768, 0.4688, 0.4158], ["In", 0.2748, 0.7717, 0.4209], ["In", 0.4731, 0.9745, 0.41], ["In", 0.7547, 0.2539, 0.4137], ["In", 0.4615, 0.4818, 0.4174], ["In", 0.781, 0.7579, 0.4194], ["P", 0.1255, 0.3699, 0.3762], ["P", 0.3668, 0.1293, 0.3773], ["P", 0.1335, 0.8685, 0.375], ["P", 0.3678, 0.6268, 0.375], ["P", 0.6196, 0.3821, 0.378], ["P", 0.8791, 0.121, 0.376], ["P", 0.6329, 0.87, 0.3776], ["P", 0.8784, 0.6195, 0.375], ["In", 0.9997, 0.2486, 0.3336], ["In", 0.2495, 0.0003, 0.3337], ["In", 0.0021, 0.7479, 0.3341], ["In", 0.2461, 0.4989, 0.3335], ["In", 0.4993, 0.2502, 0.3353], ["In", 0.7501, 0.9998, 0.3341], ["In", 0.5013, 0.748, 0.3343], ["In", 0.7475, 0.5006, 0.3341], ["P", 0.125, 0.125, 0.292], ["P", 0.375, 0.375, 0.292], ["P", 0.125, 0.625, 0.292], ["P", 0.375, 0.875, 0.292], ["P", 0.625, 0.125, 0.292], ["P", 0.875, 0.375, 0.292], ["P", 0.625, 0.625, 0.292], ["P", 0.875, 0.875, 0.292], ["In", 0.0, 0.0, 0.2503], ["In", 0.25, 0.25, 0.2503], ["In", 0.0, 0.5, 0.2503], ["In", 0.25, 0.75, 0.2503], ["In", 0.5, 0.0, 0.2503], ["In", 0.75, 0.25, 0.2503], ["In", 0.5, 0.5, 0.2503], ["In", 0.75, 0.75, 0.2503], ["P", 0.125, 0.375, 0.2086], ["P", 0.375, 0.125, 0.2086], ["P", 0.125, 0.875, 0.2086], ["P", 0.375, 0.625, 0.2086], ["P", 0.625, 0.375, 0.2086], ["P", 0.875, 0.125, 0.2086], ["P", 0.625, 0.875, 0.2086], ["P", 0.875, 0.625, 0.2086], ["In", 0.0, 0.25, 0.1669], ["In", 0.25, 0.0, 0.1669], ["In", 0.0, 0.75, 0.1669], ["In", 0.25, 0.5, 0.1669], ["In", 0.5, 0.25, 0.1669], ["In", 0.75, 0.0, 0.1669], ["In", 0.5, 0.75, 0.1669], ["In", 0.75, 0.5, 0.1669], ["P", 0.125, 0.125, 0.1252], ["P", 0.375, 0.375, 0.1252], ["P", 0.125, 0.625, 0.1252], ["P", 0.375, 0.875, 0.1252], ["P", 0.625, 0.125, 0.1252], ["P", 0.875, 0.375, 0.1252], ["P", 0.625, 0.625, 0.1252], ["P", 0.875, 0.875, 0.1252], ["In", 0.0043, 0.9965, 0.0824], ["In", 0.2501, 0.2512, 0.0864], ["In", 0.9891, 0.5056, 0.083], ["In", 0.2475, 0.7556, 0.0834], ["In", 0.5061, 0.9975, 0.0824], ["In", 0.7498, 0.2493, 0.0807], ["In", 0.5001, 0.5006, 0.0839], ["In", 0.7477, 0.7471, 0.0813], ["P", 0.1205, 0.3734, 0.0474], ["P", 0.3878, 0.144, 0.0461], ["P", 0.1351, 0.881, 0.0378], ["P", 0.3673, 0.622, 0.0442], ["P", 0.6208, 0.3836, 0.038], ["P", 0.8785, 0.1171, 0.0384], ["P", 0.6143, 0.8628, 0.037], ["P", 0.8699, 0.6243, 0.0364], ["In", 0.0427, 0.2238, 0.0045], ["In", 0.2677, 0.0262, 0.004], ["In", 0.0193, 0.7385, 0.9965], ["In", 0.2185, 0.5155, 0.0057], ["In", 0.452, 0.3036, 0.0011], ["In", 0.7819, 0.9512, 0.0019], ["In", 0.4809, 0.7264, 0.9953], ["In", 0.7185, 0.5238, 0.9923], ["La", 0.0918, 0.1224, 0.8528], ["O", 0.3317, 0.4104, 0.9739], ["O", 0.1668, 0.6981, 0.6141], ["La", 0.8078, 0.2208, 0.9411], ["O", 0.1721, 0.3221, 0.473], ["N", 0.6014, 0.8492, 0.6183], ["O", 0.2688, 0.1846, 0.6891], ["La", 0.2197, 0.5124, 0.4825], ["O", 0.432, 0.1158, 0.5114], ["La", 0.9118, 0.6385, 0.74], ["O", 0.5549, 0.1758, 0.6871], ["La", 0.4275, 0.3259, 0.8138], ["La", 0.8075, 0.4778, 0.4991], ["O", 0.9004, 0.1313, 0.8895], ["O", 0.1011, 0.6167, 0.712], ["O", 0.5757, 0.5047, 0.6769], ["La", 0.5795, 0.4084, 0.587], ["O", 0.7052, 0.6595, 0.4608], ["O", 0.2825, 0.0888, 0.8853], ["La", 0.8887, 0.9345, 0.9073], ["O", 0.799, 0.6948, 0.6859], ["La", 0.5264, 0.731, 0.4797], ["La", 0.7679, 0.0049, 0.4819], ["O", 0.629, 0.3875, 0.5216], ["O", 0.9536, 0.5093, 0.7923], ["O", 0.7746, 0.0254, 0.7871], ["La", 0.5209, 0.2648, 0.4853], ["O", 0.7295, 0.5793, 0.7705], ["La", 0.1947, 0.1715, 0.7495], ["La", 0.3257, 0.8558, 0.7443], ["O", 0.9273, 0.798, 0.7814], ["O", 0.9737, 0.3037, 0.9592], ["La", 0.7398, 0.149, 0.8419], ["N", 0.1461, 0.9877, 0.6197], ["O", 0.39, 0.3342, 0.4396], ["O", 0.012, 0.5434, 0.4667], ["La", 0.5058, 0.9802, 0.6625], ["La", 0.9295, 0.3255, 0.7594], ["La", 0.7498, 0.2016, 0.6712], ["La", 0.1582, 0.829, 0.6631], ["La", 0.2766, 0.576, 0.917], ["O", 0.1421, 0.1131, 0.5365], ["O", 0.6558, 0.5891, 0.6002], ["O", 0.1928, 0.7103, 0.4676], ["O", 0.8811, 0.8086, 0.5958], ["La", 0.7069, 0.7482, 0.5665], ["O", 0.0681, 0.0035, 0.8057], ["La", 0.0783, 0.8106, 0.8342], ["La", 0.0723, 0.4499, 0.6773], ["O", 0.6581, 0.2135, 0.899], ["La", 0.0723, 0.114, 0.6647], ["N", 0.115, 0.6121, 0.9679], ["N", 0.894, 0.8767, 0.4467], ["O", 0.4366, 0.3757, 0.7451], ["O", 0.6657, 0.1652, 0.455], ["O", 0.9259, 0.4948, 0.8735], ["La", 0.7743, 0.5372, 0.8325], ["La", 0.5643, 0.3958, 0.9021], ["La", 0.2696, 0.0151, 0.4946], ["O", 0.2868, 0.4796, 0.8066], ["O", 0.9228, 0.355, 0.5304], ["O", 0.8855, 0.4498, 0.7058], ["O", 0.0858, 0.9337, 0.8873], ["La", 0.0196, 0.218, 0.4966], ["N", 0.3919, 0.8784, 0.4503], ["La", 0.9635, 0.9722, 0.7493], ["O", 0.7166, 0.9722, 0.8687], ["La", 0.5004, 0.6716, 0.6446], ["O", 0.395, 0.3405, 0.8794], ["O", 0.3947, 0.5953, 0.5983], ["O", 0.1707, 0.9721, 0.7263], ["La", 0.9256, 0.3045, 0.5946], ["O", 0.4223, 0.5656, 0.4673], ["La", 0.7581, 0.8423, 0.8188], ["O", 0.3752, 0.824, 0.6764], ["O", 0.1225, 0.2692, 0.6193], ["La", 0.2823, 0.7386, 0.5606], ["La", 0.6195, 0.0986, 0.7501], ["La", 0.9999, 0.7354, 0.4855], ["O", 0.8673, 0.6417, 0.5298], ["O", 0.6598, 0.6961, 0.8509], ["O", 0.9806, 0.9033, 0.6852], ["O", 0.3158, 0.9359, 0.5498], ["O", 0.6123, 0.6414, 0.9663], ["O", 0.124, 0.0949, 0.4459], ["La", 0.2545, 0.4644, 0.6042], ["La", 0.4019, 0.0199, 0.8266], ["O", 0.8678, 0.3546, 0.4441], ["La", 0.5632, 0.7361, 0.9043], ["O", 0.4632, 0.9796, 0.7608], ["O", 0.1886, 0.5594, 0.5434], ["O", 0.9848, 0.1594, 0.726], ["O", 0.7258, 0.2785, 0.7421], ["La", 0.0954, 0.4594, 0.8364], ["O", 0.1231, 0.3598, 0.7376], ["O", 0.4616, 0.9088, 0.8854], ["O", 0.7556, 0.4258, 0.9451], ["O", 0.8956, 0.8029, 0.8617], ["O", 0.7021, 0.0013, 0.6924], ["O", 0.4773, 0.2383, 0.948], ["O", 0.9019, 0.067, 0.5202], ["O", 0.7235, 0.0338, 0.9539], ["O", 0.2954, 0.8521, 0.8134], ["O", 0.4802, 0.7585, 0.5393], ["La", 0.2716, 0.5121, 0.7397], ["O", 0.1686, 0.1427, 0.9749], ["O", 0.394, 0.3296, 0.6046], ["O", 0.2795, 0.464, 0.6702], ["O", 0.2957, 0.177, 0.8059], ["O", 0.151, 0.4099, 0.9039], ["O", 0.0815, 0.8119, 0.5384], ["O", 0.3872, 0.7434, 0.946], ["O", 0.0285, 0.2741, 0.8167], ["La", 0.3643, 0.6596, 0.8259], ["La", 0.2777, 0.9037, 0.9124], ["La", 0.5074, 0.9585, 0.5591], ["La", 0.2659, 0.132, 0.5915], ["La", 0.4105, 0.3045, 0.6756], ["La", 0.0032, 0.6414, 0.5811], ["O", 0.899, 0.129, 0.6321], ["N", 0.9636, 0.4886, 0.6208], ["La", 0.7809, 0.5232, 0.6511], ["La", 0.8046, 0.8674, 0.6576], ["O", 0.3772, 0.9949, 0.9599], ["O", 0.4579, 0.5882, 0.8865], ["La", 0.9794, 0.4805, 0.9325], ["La", 0.2775, 0.2565, 0.924], ["O", 0.9005, 0.8536, 0.972], ["O", 0.6276, 0.4001, 0.8401], ["O", 0.6622, 0.8921, 0.5168], ["O", 0.5536, 0.1503, 0.8145], ["N", 0.733, 0.3356, 0.6218], ["La", 0.0076, 0.9666, 0.571], ["N", 0.2009, 0.6587, 0.8639], ["La", 0.5447, 0.0604, 0.9246], ["O", 0.3658, 0.6695, 0.7597], ["O", 0.4447, 0.0656, 0.6096], ["La", 0.6248, 0.4517, 0.7372]]}, "definitions": "The barrier for holes is the channel's valence edge less the insulator's, and that for electrons is the insulator's conduction edge less the channel's. By our own rule, the glass's valence edge passes over one filled level for every 20 anions, which in oxides usually puts it 0.2 to 0.7 eV under the highest, and with nitrogen can put it further. Its conduction edge passes over up to as many empty levels that are spread over fewer than ten atoms.", "run_times": ["r²SCAN and HSE06 on the channel's crystal in our DFT code (8 atoms): 28 s on 16 vCPUs (AMD EPYC).", "melt, quench and vibrations of the glass with PET-MAD, 6 runs (90 atoms): 1,530 to 3,086 s each on 4 vCPUs (AMD EPYC).", "r²SCAN relaxation of the glass in our DFT code, 6 runs (90 atoms): 169 to 448 s each on 16 vCPUs (AMD EPYC, Intel Xeon).", "levels of the glass in our DFT code, once with HSE06 and twice with dielectric-dependent PBE0, 6 runs (90 atoms): 265 to 980 s each on 16 vCPUs (AMD EPYC, Intel Xeon).", "melt and quench of the insulator on the channel with PET-MAD, 10 runs (226 atoms): 437 to 1,526 s each on 16 vCPUs (AMD EPYC, Intel Xeon).", "r²SCAN relaxation of the stack in our DFT code, 10 runs (226 atoms): 283 to 969 s each on 16 vCPUs (AMD EPYC, Intel Xeon)."]}